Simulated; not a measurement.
{"formula": "C5H4AgN5O4", "space_group": "P2_1/c", "property": "orbital make-up of the electronic states", "method": {"name": "r²SCAN+rVV10, with Löwdin's projections of the states", "program": "our DFT code", "known_error": "In our tests on 61 crystals, our DFT code and VASP agreed within 0.05 eV on a centre and 1 point on a share nine times in ten, but another choice of orbitals often changes a share by 10 to 60% of itself, and typically moves a centre by 0.1 eV, or by 0.3 for an early metal's d and 0.7 for a metal's p."}, "notes": ["Our DFT code projects the states on free atoms' orbitals, made orthogonal by Löwdin's method, and our own script averages over energy, so counts and shares are approximate.", "A shell's centre is the mean energy of the middle 80% of its filled states, over all its element's atoms, and its marks are the means around their 10% and 90% points. Its count includes its share of the bonds, so a formally empty shell has one too.", "Energies are from the valence-band top, and states are counted down to −12 eV. A shell may have gaps between its marks, so its centre is a mean and needn't be a level. Weight in a distant band can pull a mark far out, and the centre too.", "The shares of the highest filled and the lowest empty state are means over any states that are degenerate with them. Those within 0.3 eV can differ, since a flatter band nearby can outweigh that state.", "The rest of the states lies in shells that aren't named, such as most elements' outer s, or in no orbital, as between the atoms. Most metals' empty p shells aren't projected on, so their neighbours' counts and shares take in part of that weight.", "The remaining notes are on the crystal's structure and ground state.", "r²SCAN+rVV10 puts Cu's and Ag's filled d levels too high, so such a compound's gap is typically 0.6 to 1.1 eV too narrow, and can close."], "caution": "Some of these results are doubtful; see the notes after them.", "values": {"filled_shells": {"Ag 4d": {"electrons_per_atom": 9.8, "centre_eV": -1.93, "lower_mark_eV": -3.7, "upper_mark_eV": -0.7}, "C 2p": {"electrons_per_atom": 2.3, "centre_eV": -6.29, "lower_mark_eV": -10.0, "upper_mark_eV": -2.0}, "O 2p": {"electrons_per_atom": 4.5, "centre_eV": -4.4, "lower_mark_eV": -9.2, "upper_mark_eV": -1.5}, "N 2p": {"electrons_per_atom": 3.0, "centre_eV": -5.83, "lower_mark_eV": -10.1, "upper_mark_eV": -1.8}, "H 1s": {"electrons_per_atom": 0.6, "centre_eV": -7.27, "lower_mark_eV": -10.8, "upper_mark_eV": -5.0}}, "shares_within_0.3_eV_of_the_valence_band_top_percent": {"Ag 4d": 61, "N 2p": 16, "O 2p": 10, "C 2p": 1, "the rest": 11}, "shares_within_0.3_eV_of_the_conduction_band_bottom_percent": {"C 2p": 64, "N 2p": 22, "O 2p": 9, "Ag 4d": 1, "the rest": 4}, "shares_of_the_highest_filled_state_percent": {"Ag 4d": 59, "N 2p": 16, "O 2p": 13, "C 2p": 1, "the rest": 11}, "shares_of_the_lowest_empty_state_percent": {"C 2p": 63, "N 2p": 22, "O 2p": 11, "the rest": 4}}, "structure": {"cell": {"a": 5.302, "b": 17.689, "c": 8.59, "beta": 97.07}, "sites": [["Ag", "4e", 0.2147, 0.0535, 0.4704], ["C", "4e", 0.0173, 0.575, 0.726], ["C", "4e", 0.0839, 0.1572, 0.9927], ["C", "4e", 0.2735, 0.1861, 0.9177], ["C", "4e", 0.3125, 0.1572, 0.768], ["C", "4e", 0.322, 0.5156, 0.6448], ["O", "4e", 0.2328, 0.7089, 0.1992], ["O", "4e", 0.2632, 0.5894, 0.1456], ["O", "4e", 0.3956, 0.1571, 0.3045], ["O", "4e", 0.4953, 0.1811, 0.691], ["N", "4e", 0.059, 0.6014, 0.5813], ["N", "4e", 0.1673, 0.1023, 0.6975], ["N", "4e", 0.1859, 0.5205, 0.7678], ["N", "4e", 0.2543, 0.563, 0.5282], ["N", "4e", 0.3681, 0.6507, 0.1798], ["H", "4e", 0.0381, 0.1744, 0.1069], ["H", "4e", 0.3918, 0.2312, 0.9707], ["H", "4e", 0.4771, 0.0238, 0.1423], ["H", "4e", 0.4058, 0.7263, 0.756]], "relaxed_in": "r²SCAN+rVV10", "starting_structure": "a measured one from the Crystallography Open Database"}, "ground_state": {"method": "r²SCAN+rVV10", "program": "our DFT code", "energy_above_hull_meV_per_atom": 412, "magnetic_order": "none"}, "notes_on_the_results": {"notes": ["What a shell has below the lowest energy that is counted, as in the 2s bands of N, O and F, is left out, so its count can be short. That limit may run through a band here, so the marks and centres of C 2p, N 2p and H 1s may depend on it.", "The remaining notes are on the crystal's structure and ground state.", "Its volume ends 6% smaller than in the measured structure from which it began. The calculation leaves out thermal and zero-point expansion."]}, "run_times": {"this_property": ["Our DFT code, r²SCAN+rVV10 single point with density of states (76 atoms, 45 k-points, 308-point k-mesh for the density of states): 4.7 min on 16 vCPUs (Intel Xeon)."]}}